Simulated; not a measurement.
{"formula": "FeRuTe4", "space_group": "P2/m", "property": "band gap", "method": {"name": "HSE06, without phonons or spin–orbit coupling, but for the values that name the coupling", "program": "dft", "known_error": "In our tests on eight compounds of Cr, Fe, Co or Ni without moments, HSE06's gap was always wider than the measured one, by 0.5 to 2.3 eV, about as much as it lay above plain r²SCAN's."}, "notes": ["If this gap lies between the filled and the empty d levels of Fe, HSE06 may overstate it, since in pyrite it sets such levels over 1 eV farther apart than GW does (Zhang and Jiang, 2021, Front. Chem. 9, 747972).", "HSE06's band edges were sought on its k-mesh, at points where the ground state's bands lie at or near their edges, and where its own levels pointed to a narrower gap. So a place that symmetry doesn't fix is usually taken from those bands, and is only rough.", "The change that spin–orbit coupling makes to the gap is from HSE06 made self-consistent with it.", "Coordinates of k are in the reciprocal axes of the conventional cell."], "values": {"band_gap_eV": 1.03, "gap_type": "indirect", "valence_top_at": "near k = (0.33, 0, −0.02)", "conduction_bottom_at": "zone-boundary point k = (0, 0, 0.5)", "least_direct_gap_eV": 1.54, "least_direct_gap_at": "near k = (0.25, 0, −0.25)", "band_gap_with_spin_orbit_eV": 1.01, "least_direct_gap_with_spin_orbit_eV": 1.49}, "structure": {"cell": {"a": 5.299, "b": 3.96, "c": 6.347, "beta": 90.15}, "sites": [["Fe", "1a", 0, 0, 0], ["Ru", "1h", 0.5, 0.5, 0.5], ["Te", "2m", 0.2161, 0, 0.3603], ["Te", "2n", 0.2732, 0.5, 0.8695]], "relaxed_in": "r²SCAN", "starting_structure": "a calculated one from the Open Quantum Materials Database"}, "ground_state": {"method": "r²SCAN", "program": "dft", "energy_above_hull_meV_per_atom": 20, "band_gap_eV": 0.43, "band_gap_with_spin_orbit_eV": 0.4, "magnetic_order": "none"}, "run_times": {"this_property": ["HSE06 single point with band energies, 2 runs (6 atoms): 9 s (32 k-points, bands at 3 k-points) and 27 s (128 k-points, bands at 6 k-points) on 16 vCPUs (AMD EPYC).", "HSE06+SOC single point with band energies (6 atoms, 32 k-points, bands at 3 k-points): 70 s on 16 vCPUs (AMD EPYC).", "Together these used 28 vCPU-minutes."]}}